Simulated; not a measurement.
{"formula": "LaPt2Si2", "space_group": "P4/nmm", "property": "surface energy and work function", "of": {"face": "(1 0 1)", "terminations": ["2 La, with PtSi at 0.99 Å beneath it as cut", "PtSi, with PtSi at 0.49 Å and PtSi at 1.48 Å beneath it as cut"]}, "method": {"name": "r²SCAN on a slab", "program": "dft", "known_error": "In our r²SCAN tests, work functions were 0.2 eV too low on average and up to 0.7 (37 faces of 16 crystals), and five elements' mean surface energies within 21% of measurement; compounds' are untested."}, "notes": ["The surface stress is rough: in our test on one face of a metal, it went from 0.8 to 1.9 N/m with the mesh and the thickness.", "The cut breaks 17.3 La–Pt (3.28 to 3.32 Å), 17.3 La–Si (3.22 to 3.30 Å), 8.6 Pt–Si (2.46 to 2.50 Å) and 4.3 Pt–Pt (3.05 Å) bonds per nm², for the two new faces together.", "The slab's two sides differ, so its energy and stress are their means, and any pair of numbers is in the order of the terminations.", "The slab is bare and stoichiometric. A learned potential (PET-OMat) chose its cut and starting positions, from which r²SCAN relaxed it, with its middle held. A reconstruction may have been missed, and no other thickness was tried.", "The values leave out spin–orbit coupling."], "values": {"mean_surface_energy_J_per_m2": 1.45, "work_function_eV": [1.99, 4.96], "mean_tensile_surface_stress_averaged_over_directions_N_per_m": 1.3, "outer_atoms_move_out_from_slab_middle_A": [{"La": -0.24}, {"Si": -0.15, "Pt": -0.46}]}, "structure": {"origin_choice": 2, "cell": {"a": 4.311, "c": 9.848}, "sites": [["La", "2c", 0.25, 0.25, 0.2565], ["Pt", "2a", 0.75, 0.25, 0], ["Pt", "2c", 0.25, 0.25, 0.6198], ["Si", "2b", 0.75, 0.25, 0.5], ["Si", "2c", 0.25, 0.25, 0.8718]], "relaxed_in": "r²SCAN", "starting_structure": "a calculated one from the Materials Project", "slab": {"atoms": 30, "thickness_A": 11.8, "surface_cell": {"a": 4.31, "b": 10.75, "gamma": 90.0}}}, "ground_state": {"method": "r²SCAN", "program": "dft", "energy_above_hull_meV_per_atom": 0, "magnetic_order": "none"}, "notes_on_the_results": {"notes": ["Another cut of this face gives 1.4 J/m².", "Another cut of this face gives 1.42 J/m²."]}, "run_times": {"this_property": ["The learned potential PET-OMat, first guess at the structure, which DFT may not use (10 atoms): 7 s on 4 vCPUs (AMD EPYC).", "The learned potential PET-OMat, screening and relaxations of candidate slabs, 4 runs (at most 112 atoms): from 37 s (1 face) to 3.1 min (13 faces) on 16 vCPUs, summing to 5.6 min.", "r²SCAN relaxation in a fixed cell, 6 runs (cell with vacuum): from 20 s (20 atoms, 81 k-points, 4 steps) to 2.2 min (60 atoms, 20 k-points, 5 steps) on 16 vCPUs (AMD EPYC), summing to 6.5 min.", "r²SCAN single point, 9 runs: from 9 s (10 atoms, 1,183 k-points) to 2.1 min (60 atoms, 42 k-points, cell with vacuum) on 16 vCPUs (AMD EPYC), summing to 6.6 min.", "r²SCAN single point, 2 runs (10 atoms): 47 s (1,248 k-points) and 87 s (1,326 k-points) on 4 vCPUs (Intel Xeon).", "Together these used 5.1 vCPU-hours.", "These runs were for 6 cuts of its faces together."]}}